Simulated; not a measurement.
{"formula": "Pr2Sn2O7", "space_group": "Fd-3m", "property": "Mössbauer parameters", "of": {"nucleus": "119Sn"}, "method": {"name": "r²SCAN", "program": "our DFT code", "known_error": "In our tests its isomer shifts missed 27 measured ones by 0.12 mm/s on average, and its splittings were typically a quarter off, and too large for tin(II)."}, "notes": ["The parameters are for atoms at rest. Velocities are for the γ ray of 23.87 keV. The splitting has the sign of eQVzz, for the excited level's tabulated quadrupole moment Q of −132 mb (Stone, IAEA, INDC(NDS)-0833, 2021).", "The isomer shift is against CaSnO₃ or SnO₂, from the density at the nucleus by a straight line that is fitted to the measured shifts of 27 sites. How well it ranks similar crystals hasn't been tested. Any hyperfine field from the 4f moments of Pr is left out.", "Spin–orbit coupling is left out, which can move the gradients at and beside Sn. In our tests it moved some heavy elements' by next to nothing, and Bi's in Bi₂Se₃ by over half.", "The remaining notes are on the crystal's structure and ground state.", "Pr is calculated as trivalent, with its 4f electrons held in the core, so their moment and levels are left out. Its PAW file is pslibrary's, regenerated with an added f projector that was set by agreement with VASP.", "Pr's filled 4f level can really lie above the anions' bands, and narrow the gap greatly.", "The gap in r²SCAN is usually too narrow, unless a real 4f level lies inside it.", "The ground state's values with spin–orbit coupling are our DFT code's without it, plus the changes that VASP finds in r²SCAN, since our DFT code can't add it with our PAW files that hold 4f electrons in the core."], "values": {"sites": {"Sn": {"isomer_shift_mm_per_s": 0.13, "quadrupole_splitting_mm_per_s": -0.51, "Vzz_1e21_V_per_m2": 6.2, "asymmetry": 0, "Vzz_axis": "along ⟨111⟩"}}}, "structure": {"origin_choice": 2, "cell": {"a": 10.671}, "sites": [["Pr", "16c", 0, 0, 0], ["Sn", "16d", 0.5, 0.5, 0.5], ["O", "8a", 0.125, 0.125, 0.125], ["O", "48f", 0.4187, 0.125, 0.125]], "relaxed_in": "r²SCAN", "starting_structure": "a calculated one from the Materials Project"}, "ground_state": {"method": "r²SCAN", "program": "our DFT code", "energy_above_hull_meV_per_atom": 0, "magnetic_order_without_4f_moments": "none"}, "notes_on_the_results": {"notes": ["By Löwdin's projections, Sn's valence shell holds 0.83 s and 1.48 p electrons, of which the p orbital along the axis of Vzz holds 0.48 electrons, and the two across it 0.50 each on average. These counts move charge from anions to cations, so they compare only between sites with like neighbours, and to about 0.03 electron. In our tests an imbalance of under 0.2 electron followed the gradient poorly. In a few test crystals an s electron was worth about +3.6 mm/s of shift, and a p electron −0.4."]}, "run_times": {"this_property": ["Our DFT code, r²SCAN single point with electric field gradients (22 atoms, 5×5×5 k-mesh): 11 s on 4 vCPUs (AMD EPYC).", "Our DFT code, r²SCAN single point (22 atoms, 5×5×5 k-mesh): 15 s on 4 vCPUs (AMD EPYC).", "Together these used 1.7 vCPU-minutes."]}}